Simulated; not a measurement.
{"fragment": "SiH2", "formula": "SiH2", "covered_by": "Si*, 8 in the cell, or 8.2 a nm²", "face": "CsCl-type RuSi(110)", "about": "Part of a network of reactions for the thermal atomic layer deposition of RuSi on itself. The slab was cut from the crystal at rev-vdW-DF2's lattice (a = 2.931 Å), and is 6.3 Å thick, with its lowest 50% of atoms held and Ru and Si outermost. In rev-vdW-DF2 it had the lowest surface energy of 8 endings of 5 low-index faces that aren't polar, each in its smallest cell, at chemical potentials midway between those of the film's equilibria with its two neighbouring solids. In rev-vdW-DF2's tests of this slab with Cl, CO and an adatom, a finer k-mesh than the energies' moved an energy of adsorption by up to 0.03 eV (1.5%), a wider cell (where the site was the same) by 0.02 eV (1.1%), and more held layers by 0.04 eV (2.2%), where the percentages are of those energies' mean size. The film is taken to be this form of the crystal, though it may grow in another, or be amorphous.", "method": "Plane-wave PAW DFT in our DFT code. rev-vdW-DF2 made the structures and vibrations, from starts that learned potentials proposed, and r²SCAN+rVV10, optB88-vdW and RPBE are single points on those structures. optB88-vdW is close kin to rev-vdW-DF2, so their agreement shows little. RPBE has no dispersion, so it binds large fragments too weakly, to the slab and to each other. A star marks what is adsorbed. Energies are electronic, with no zero-point energy unless they say so. PET-MAD ran with D3 dispersion. The slab is Ru32Si32, with its lowest 32 atoms held, in a cell of 0.97 nm² by 25 Å, with a dipole correction. Its k-mesh is 2×2 shifted for structures and 3×3 for energies, which are extrapolated from a Gaussian smearing of 0.2 eV. Each energy had a search for lower electronic states. rev-vdW-DF2's also tested for a magnet, and the other methods have spin only where it found one. In a bond or a structure the slab's atoms are marked (s) and the layer's (l), and z is from the slab's highest atom under the layer alone. Atoms count as bonded within 1.22 times the sum of their covalent radii plus 0.1 Å, and hollows of different stacking aren't told apart. Wavenumbers are with the slab held still, so by the reduced mass the stretch of a bond to one of its atoms is too low, by up to about half where that atom is much the lighter. The layer is held still too, so the stretch of a heavy atom's bond to one of its light atoms can be several times too low. The layer serves as the surface. Its atoms stay near their places in the lowest arrangement found in which all touch the slab, and none of the slab's moves by over about 1.8 Å. Each energy is taken against that layer alone. Whatever the equation names is added to the whole layer. Whether such a layer would form, or last at a process's temperature, isn't tested here.", "the_layer_alone_in_rev-vdW-DF2": {"copies_by_their_bonds": {"Si to 2 Ru and 1 Si": 4, "Si to 1 Ru and 1 Si": 4}, "contacts_of_bonding_length_between_copies": {"Si–Si": 10}}, "known_errors": ["Against 9 binding energies of H, O and small molecules on Ru, Rh and Ir, derived from measurements, the mean absolute error was 0.33 eV (29% of the mean size) in rev-vdW-DF2, 0.49 (43%) in r²SCAN+rVV10, 0.33 (29%) in optB88-vdW and 0.29 (25%) in RPBE. In rev-vdW-DF2, all of them were too strong. RPBE's error is mostly that of NH₃ and two alkanes, which it binds too weakly or not at all. In rev-vdW-DF2, 7 differences between them of over 0.2 eV (0.61 on average) were 25% off, and 100% had the right sign. So rev-vdW-DF2 missed our pass mark (0.2 eV and 25%, with differences under 50% off and 85% right in sign). Trends between faces are barely tested. No measured case had a halogen, a precursor or a large ligand, or was on Mo or a compound.", "That check is of clean faces. Among spectators only two values were checked, water's binding among O on Ru and CO's barrier to burning among O on Rh (with 0.44 of a layer, against the measured 0.5), and the mean absolute error was 0.18 eV (20% of the mean size) in rev-vdW-DF2, 0.33 (37%) in r²SCAN+rVV10, 0.18 (21%) in optB88-vdW and 0.27 (30%) in RPBE. These are too few for a pass.", "A lower arrangement may exist. A fragment that is no step's reactant has seldom had such a start.", "Of 161 random states and tops on covered faces, a search twice as long from another seed found one lower by over 0.1 eV for 29 (18%), by 1.12 eV at most, and only a higher one for 25. It found one for 1 of the 2 that had none.", "In 14 random cases with no spin in the narrower cells, VASP's r²SCAN+rVV10 gave the saddles' heights over their two ends within 0.008 eV of this program's on average (1.0% of their mean size), and 0.04 eV at worst."], "search": "The learned potential PET-MAD relaxed 32 starts, and then 16 changes to the lowest. Another learned potential relaxed the lowest again, with more starts. DFT relaxed 5 of the proposed structures.", "reaction": "SiH4(g) → SiH2* + H2(g)", "its_energy_eV": {"covered": {"rev-vdW-DF2": -1.09, "r²SCAN+rVV10": -1.16, "optB88-vdW": -0.95, "RPBE": -0.6, "range": "0.56 eV, 59% of their mean size (0.21 eV without RPBE)", "signs": "agree"}, "clean": {"rev-vdW-DF2": -0.82, "r²SCAN+rVV10": -0.82, "optB88-vdW": -0.71, "RPBE": -0.39}}, "rise_from_the_clean_face_eV": {"rev-vdW-DF2": -0.28, "r²SCAN+rVV10": -0.34, "optB88-vdW": -0.24, "RPBE": -0.2, "range": "0.14 eV, 53% of their mean size (0.10 eV without RPBE)", "signs": "agree"}, "in_rev-vdW-DF2": {"bonded": "Si to 2 Ru", "bonded_on_the_clean_face": "Si to 2 Ru and 2 Si", "bonds_to_the_slab_Å": {"Si1–Ru(s)": [2.46, 2.47]}, "own_bonds_Å": {"Si1–H2": 1.5, "Si1–H3": 1.5}, "bader_charge_e": 0.29, "bader_charges_e": {"Si1": 1.59, "H2": -0.65, "H3": -0.65}, "work_function_eV": {"the_layer_alone": 4.81, "with_it": 4.79}, "wavenumbers_cm-1": "105 176 308 506 564 611 932 2079 2085", "structure_Å": "Si1 0.00 0.00 2.01; H2 -0.96 0.75 2.90; H3 0.93 -0.73 2.94; Ru(s) 0.86 1.20 0.03; Ru(s) -0.79 -1.20 0.01"}, "run_times": ["a search for a fragment's layers with the learned potential PET-MAD (84 atoms): 1,604 s on 16 vCPUs (AMD EPYC).", "anneals by molecular dynamics, and relaxations with a learned potential, and not DFT (72 atoms): 95 s on one shared H100.", "relaxations with a learned potential, and not DFT, 2 runs (72 to 75 atoms): 2 to 12 s each on one shared H100.", "rev-vdW-DF2 relaxation of a slab in our DFT code, 9 runs (72 to 75 atoms): 41 to 174 s each on 16 vCPUs (AMD EPYC, Intel Xeon).", "rev-vdW-DF2 single point on a slab in our DFT code, with a search for lower electronic states, 5 runs (72 to 75 atoms): 14 to 596 s each on 16 vCPUs (AMD EPYC, Intel Xeon).", "a search for a fragment's poses with the learned potential PET-MAD (75 atoms): 121 s on 16 vCPUs (AMD EPYC).", "r²SCAN+rVV10 single point on a slab in our DFT code, with a search for lower electronic states, 2 runs (72 to 75 atoms): 169 to 443 s each on 16 vCPUs (Intel Xeon).", "optB88-vdW single point on a slab in our DFT code, with a search for lower electronic states, 2 runs (72 to 75 atoms): 27 to 42 s each on 16 vCPUs (AMD EPYC).", "RPBE single point on a slab in our DFT code, with a search for lower electronic states, 2 runs (72 to 75 atoms): 28 to 76 s each on 16 vCPUs (AMD EPYC, Intel Xeon).", "rev-vdW-DF2 force constants of an adsorbate by finite differences in our DFT code (75 atoms): 553 s on 16 vCPUs (Intel Xeon)."]}